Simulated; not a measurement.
{"formula": "CdSO4", "space_group": "Pmn2_1", "property": "relaxed structure and ground state", "method": {"name": "r²SCANh", "program": "dft", "in_general": "The crystal is relaxed with density functional theory in a plane-wave PAW code, using r²SCANh, a hybrid of r²SCAN with a tenth of exact exchange, with spin. DFT starts from a learned potential's guess (PET-MAD or PET-OMat) where that lies near the starting structure, and from the starting structure too where the guess goes far. A few collinear magnetic orders are tried wherever a moment survives, and the relaxation keeps the starting symmetry unless such an order lowers it. All this is at 0 K, for perfectly ordered crystals, without zero-point energy, spin–orbit coupling, a Hubbard U or long-range dispersion forces. Here r²SCAN relaxes each crystal first and searches its magnetic orders. r²SCANh then relaxes it again on a coarser k-mesh, and its energy is corrected to the usual mesh by the change that r²SCAN shows between the two. That leaves an error of about 2 meV per atom in an insulator, and up to 20 in a metal. Where both functionals give a crystal no moments and a gap of over 0.15 eV, and r²SCAN shows that the coarser mesh displaces its structure, that is corrected in the same way.", "caveats": ["This is the usual orthorhombic CdSO₄. We have no sound structure of the trigonal form that has also been reported."]}, "values": {"volume_Å3_per_atom": 12.18, "density_g_per_cm3": 4.74, "formation_energy_eV_per_atom": -1.553, "band_gap_eV": 5.04, "least_direct_gap_eV": 5.34, "magnetic_order": "none"}, "structure": {"cell": {"a": 6.558, "b": 4.707, "c": 4.735}, "sites": [["Cd", "2a", 0, 0.1365, 0], ["S", "2a", 0, 0.6654, 0.477], ["O", "2a", 0, 0.3601, 0.416], ["O", "2a", 0, 0.6998, 0.7859], ["O", "4b", 0.1795, 0.8059, 0.3479]], "relaxed_in": "r²SCANh", "starting_structure": "a measured one from the Crystallography Open Database", "before_relaxation": {"space_group": "Pmn2_1", "cell": {"a": 6.558, "b": 4.698, "c": 4.719}, "sites": [["Cd", "2a", 0, 0.1416, 0], ["S", "2a", 0, 0.6657, 0.4806], ["O", "2a", 0, 0.36, 0.4203], ["O", "2a", 0, 0.7009, 0.7921], ["O", "4b", 0.1798, 0.8052, 0.3513]]}}, "measured": ["Measured at an unlisted temperature: a = 6.558 Å, b = 4.698 Å and c = 4.719 Å (Zeitschrift für Kristallographie 153, 121, 1980; COD 8103529). The relaxed volume is 0.5% larger. In the measured cell, the relaxed fractional coordinates put every atom within 0.03 Å of its measured place."], "notes_on_the_results": {"notes": ["Relaxed CdSO₄: space group Pmn2_1, 12 atoms in the primitive cell, 12.18 Å³ per atom, 4.74 g/cm³", "Neighbours: Cd has 8 O at 2.23 to 2.96 Å. S has 4 O (2 at 1.47 and 2 at 1.48 Å). O1 has 1 S at 1.47 Å and 2 Cd at 2.23 and 2.96 Å. O2 has 1 S at 1.47 Å and 2 Cd at 2.29 and 2.84 Å. O3 has 1 S at 1.48 Å and 2 Cd at 2.24 and 2.55 Å. The shortest Cd–S distance is 3.17 Å.", "Formation energy: −1.553 eV per atom, from hcp Cd (space group P6_3/mmc), orthorhombic S₈ (space group Fddd) and O₂ molecules.", "Magnetism: no moments.", "r²SCAN had relaxed the crystal to 12.24 Å³ per atom.", "Band gap (r²SCANh): 5.04 eV, indirect, from the zone-boundary point k = (0, 0.5, 0) to Γ. The least direct gap is 5.34 eV, at Γ. On this structure r²SCAN's gap is 4.07 eV, and its least direct gap is 4.37 eV. Here k is in the reciprocal axes of the conventional cell."]}, "run_times": {"this_calculation": ["r²SCAN single point, 4 runs (12 atoms): from 4 s (24 k-points) to 13 s (240 k-points) on 4 vCPUs (AMD EPYC), summing to 41 s.", "r²SCAN relaxation (12 atoms, 72 k-points, 6 steps): 14 s on 4 vCPUs (AMD EPYC).", "r²SCANh relaxation (12 atoms, 24 k-points, 6 steps): 20 s on 16 vCPUs (AMD EPYC).", "r²SCAN single point with band energies, 2 runs (12 atoms, 72 k-points): 7 s (bands at 22 k-points) and 13 s (bands at 103 k-points) on 4 vCPUs (AMD EPYC).", "r²SCANh single point with band energies (12 atoms, 32 k-points, bands at 1 k-point): 13 s on 16 vCPUs (AMD EPYC).", "Together these used 14 vCPU-minutes."]}}